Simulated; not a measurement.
{"formula": "RbCoNpN3", "space_group": "P-1", "property": "band gap", "method": {"name": "HSE06, without phonons or spin–orbit coupling", "program": "dft", "known_error": "We have no test on such magnets, and in our tests on four magnetic dioxides of actinides HSE06 missed the measured gap by 0.3 eV on average."}, "notes": ["Whether the gap is direct is judged in the zone of the magnetic cell, which is twice as large as the crystal's primitive cell and folds its bands.", "HSE06 can open a false gap in a magnetic chalcogenide, pnictide or intermetallic compound of V, Cr, Fe, Co or Ni that is really a metal, or make a real gap far too wide: in one of our tests three times the measured one.", "Spin–orbit coupling, which is left out, splits a partly filled f shell, and may change this gap markedly.", "The remaining notes are on the crystal's structure and ground state.", "A partly filled 5f shell has several states in r²SCAN, and a calculation can end in one that is up to 0.1 eV per atom above the lowest, with another gap and another ranking of the magnetic orders. An order of the 5f electrons can distort a crystal far more here than it really does: in our tests it strained a cubic one by 3.5%.", "The ground state's moments on neptunium are the spins alone, without the orbital moments that spin–orbit coupling brings. The real moments on neptunium, and their order, may be quite different, or they may vanish.", "r²SCAN puts the filled 5f levels of neptunium too high and the empty ones too low, so the real gap may be much wider than r²SCAN's.", "r²SCAN can choose the wrong magnetic order, or give one to a crystal that really has none.", "r²SCAN puts the magnetic metals Cr, Fe and Co too low in energy beside many of their compounds, so this crystal's energy above the hull may be too high."], "caution": "Some of these results are doubtful; see the notes after them.", "values": {"band_gap_eV": 0.99, "gap_type": "indirect", "least_direct_gap_eV": 1.04, "band_gap_with_spin_orbit_eV": null}, "structure": {"cell": {"a": 3.468, "b": 7.887, "c": 8.205, "alpha": 72.43, "beta": 89.39, "gamma": 87.16}, "sites": [["Rb", "2i", 0.2347, 0.2035, 0.2663], ["Co", "2i", 0.2418, 0.0727, 0.9034], ["Np", "2i", 0.2671, 0.6669, 0.3433], ["N", "2i", 0.1959, 0.1647, 0.6584], ["N", "2i", 0.2683, 0.8489, 0.0596], ["N", "2i", 0.2868, 0.5121, 0.6371]], "relaxed_in": "r²SCAN", "starting_structure": "a calculated one from the Alexandria database"}, "ground_state": {"method": "r²SCAN", "program": "dft", "energy_above_hull_meV_per_atom": 42, "band_gap_eV": 0.1, "band_gap_with_spin_orbit_eV": 0.09, "magnetic_order": "antiferromagnetic"}, "notes_on_the_results": {"notes": ["HSE06's state is the lower of two that were found with the d or f orbitals filled differently, by 10 meV per atom.", "The moments change markedly in HSE06: one on Co is 2.17 μB, against 1.28 μB in r²SCAN.", "HSE06 with spin–orbit coupling isn't set up here for magnets. The change that the coupling makes in r²SCAN would leave a gap of 0.98 eV, but what it does to this partly filled shell there needn't hold in HSE06.", "The remaining notes are on the crystal's structure and ground state.", "The crystal's relaxation began in space group P2_1/m with 12 atoms in the primitive cell, and didn't keep that symmetry.", "Against the structure on which the magnetic orders were first compared, the lowest one's relaxation strains the crystal by up to 2.8% and shifts atoms by up to 0.19 Å."]}, "run_times": {"this_property": ["HSE06 single point with band energies, 2 runs (24 atoms, 3×3×3 k-mesh, bands at 7 k-points, spin-polarised): 25 min to 2.6 h each on 32 vCPUs (Intel Xeon).", "PBEsol+U single point, 2 runs (24 atoms, 8 k-points, spin-polarised): 53 to 91 s each on 4 vCPUs (Intel Xeon).", "PBEsol+U search for the lowest filling of the orbitals (24 atoms, 8 k-points, spin-polarised, light settings): 9.3 min on 4 vCPUs (Intel Xeon).", "HSE06 single point with band energies, with its SCF unconverged (24 atoms, 3×3×3 k-mesh, bands at 7 k-points, spin-polarised): 5.1 min on 32 vCPUs (Intel Xeon).", "Together these used 101 vCPU-hours."]}}